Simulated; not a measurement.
{"formula": "CuTi8N4", "space_group": "C2/m", "property": "orbital make-up of the electronic states", "method": {"name": "r²SCAN, with Löwdin's projections of the states", "program": "our DFT code", "known_error": "In our tests on 61 crystals, our DFT code and VASP agreed within 0.05 eV on a centre and 1 point on a share nine times in ten, but another choice of orbitals often changes a share by 10 to 60% of itself, and typically moves a centre by 0.1 eV, or by 0.3 for an early metal's d and 0.7 for a metal's p."}, "notes": ["Our DFT code projects the states on free atoms' orbitals, made orthogonal by Löwdin's method, and our own script averages over energy, so counts and shares are approximate.", "A shell's centre is the mean energy of the middle 80% of its filled states, over all its element's atoms, and its marks are the means around their 10% and 90% points. Its count includes its share of the bonds, so a formally empty shell has one too.", "What a shell has below the lowest energy that is counted, as in the 2s bands of N, O and F, is left out, so its count can be short.", "Energies are from the Fermi level, and states are counted down to −12 eV. A shell may have gaps between its marks, so its centre is a mean and needn't be a level. Weight in a distant band can pull a mark far out, and the centre too.", "Densities of states are of both spins, and are converged to about 5%, except beside narrow peaks and in dips. Those at the Fermi level are averaged over about 0.1 eV, so beside a steep edge they take in its tail.", "The rest of the states lies in shells that aren't named, such as most elements' outer s, or in no orbital, as between the atoms. Most metals' empty p shells aren't projected on, so their neighbours' counts and shares take in part of that weight.", "The remaining notes are on the crystal's structure and ground state.", "The crystal's structure is within 0.1 Å of space group I4/m."], "structure": {"cell": {"a": 14.577, "b": 3.017, "c": 10.293, "beta": 134.79}, "sites": [["Cu", "2a", 0, 0, 0], ["Ti", "4i", 0.0422, 0, 0.7021], ["Ti", "4i", 0.3168, 0, 0.9605], ["Ti", "4i", 0.3549, 0, 0.673], ["Ti", "4i", 0.3428, 0, 0.385], ["N", "4i", 0.1536, 0, 0.4717], ["N", "4i", 0.3188, 0, 0.1646]], "relaxed_in": "r²SCAN", "starting_structure": "a calculated one from the Alexandria database"}, "values": {"filled_shells": {"Cu 3d": {"electrons_per_atom": 9.7, "centre_eV": -2.77, "lower_mark_eV": -3.1, "upper_mark_eV": -2.1}, "Ti 3d": {"electrons_per_atom": 2.7, "centre_eV": -2.15, "lower_mark_eV": -5.8, "upper_mark_eV": -0.3}, "N 2p": {"electrons_per_atom": 4.1, "centre_eV": -5.44, "lower_mark_eV": -6.6, "upper_mark_eV": -4.3}}, "states_at_the_fermi_level_per_eV_per_atom": 0.55, "mean_states_per_eV_per_atom_in_ranges_from_the_fermi_level": {"−1.5 to 0 eV": 0.73, "−0.3 to 0 eV": 0.75, "0 to 0.3 eV": 0.59, "0 to 1.5 eV": 0.63}, "shares_at_the_fermi_level_percent": {"Ti 3d": 86, "Cu 3d": 3, "N 2p": 3, "the rest": 8}, "states_at_the_fermi_level_per_eV_per_atom_of_its_element": {"Cu 3d": 0.21, "Ti 3d": 0.77, "N 2p": 0.05}}, "ground_state": {"method": "r²SCAN", "program": "our DFT code", "energy_above_hull_meV_per_atom": 64, "magnetic_order": "none"}, "notes_on_the_results": {"notes": ["Within 1.5 eV of the Fermi level the density of states, per eV and atom and averaged over about 0.1 eV, is highest (1.06) at the lower end of that range. Within 1.5 eV of the Fermi level it is lowest (0.47) at +0.45 eV."]}, "run_times": {"this_property": ["Our DFT code, r²SCAN single point with density of states (13 atoms, 12×12×12 k-mesh, 23×23×23 k-mesh for the density of states): 4.1 min on 16 vCPUs (AMD EPYC)."]}}